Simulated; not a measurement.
{"material": "amorphous SiO₂/largely crystalline HfO₂ with an oxide layer of 75% Y and 25% Mg", "family": "dipole layers between amorphous silica and largely crystalline hafnia", "design": {"dopant": "Mg", "codopant": "Y", "share": 75}, "added_cations_1e14_per_cm2": {"Mg": 1.81, "Y": 5.44}, "method": "Learned potentials made this structure. NEP89 quenched the two films, and PET-MAD relaxed them, and then, with every mass set to 25 u, melted the middle of the stack at 5000 K, held it at 3200 K for 4.5 ps, cooled it to 1400 K in 9 ps and then to 100 K, and relaxed it. r²SCAN at 500 eV (PAW, Γ point, dipole correction) then relaxed it for up to 12 steps, towards 0.12 eV/Å. Atoms tagged 0 stayed where the potentials put them, and those tagged 2 moved as one body. The undoped stacks' and crystalline oxides' values were calculated beforehand in the DFT code, with the same PAW files. A threshold shift is the vacuum step of a blank, which is the same stack with a layer of HfO₂, less this stack's.", "check_against_measurements": "This method missed its check: for six elements, differences between mean shifts were 0.32 V off, where 0.25 was allowed and predicting no change gives 0.44. That supports a large change's direction, and not its size. The other quantities are unchecked. Measured with Y alone, in other stacks: −0.14 V for 0.1 nm of its oxide, and −0.22 V for 0.7 nm (Zheng et al., IEEE Transactions on Electron Devices, 2022).", "limits": "There is no silicon channel, gate metal or fixed charge, and the layer was put at the interface by hand. The potentials have no explicit long-range electrostatics. PET-MAD's energies favour large dipoles more than r²SCAN's do, so it probably exaggerates differences between layers. The slab's free faces can set its gap. The melt's height is fixed by an assumed volume for each oxide, which the added thickness mostly repeats.", "note": "This is one small glass. Its step scatters from glass to glass by 0.6 to 1.2 V, depending on the layer, so only the mean of many is a prediction. A state's shares are as the DFT code divides it among the atoms, and another division would give other shares.", "zero_of_the_shifts": "The blank only adds HfO₂ to HfO₂, which should shift nothing, yet its vacuum step lies 0.26 ± 0.05 V from that of the stack with no layer, for an unknown cause. So the zero of these shifts is unsure by about that much, and those from the blank were mostly more negative than the measured ones.", "threshold_shift_of_all_cells_V": {"mean": -0.417, "standard_error": 0.074, "cells": 127, "mean_from_the_stack_with_no_layer": -0.151}, "r2SCAN": {"vacuum_step_hafnia_less_silica_eV": -0.429, "slab_gap_eV": 2.41, "highest_filled_state_shares": {"O": 0.96, "Si": 0.01, "Hf": 0.02, "Y": 0.01, "Mg": 0.0}, "lowest_empty_state_shares": {"O": 0.49, "Si": 0.51, "Hf": 0.0, "Y": 0.0, "Mg": 0.0}, "threshold_shift_V": -1.064, "largest_force_left_eV_per_angstrom": 0.119, "dopants": {"Mg": {"effective_coordination_number": 4.02, "oxygen_bond_angstrom": 1.973, "share_of_its_oxygens_on_Si": 0.86, "share_of_its_oxygens_on_Hf": 0.29}, "Y": {"effective_coordination_number": 5.67, "oxygen_bond_angstrom": 2.292, "share_of_its_oxygens_on_Si": 0.57, "share_of_its_oxygens_on_Hf": 0.73}}, "Si_O_Si_bridges": 36, "oxygens_on_one_Si": 23, "O_O_bonds": 0}, "HSE06_on_that_structure": {"vacuum_step_hafnia_less_silica_eV": -0.516, "slab_gap_eV": 3.483}, "structure_from_the_learned_potentials": {"cell_angstrom": [10.5, 10.5, 29.0], "elements": "O Si Si O O Si Si O O Si O O Si O O O O O Si O O O O O O O O O Si O O Si O O O Si Si O O O Si O O O Si O O Si O O Si Si Si O Si O O O O Si O O Si Si Si O Si Si O O O O Hf Hf O Hf Hf O O O Hf Hf O O O O O O O O O O Hf O O O Hf Hf Hf O O O O O O Hf O Hf O O O O O O O O O Hf Hf Hf O O O Hf O O O Hf O O Hf Hf Hf O O Hf O O Hf O O Hf O Hf Y Y O O O O O Y O Y O Mg O Mg O Y O O Y", "tags": "1000101111101001001100001010101011101111000010000101110001101010001001101211121122121222121222211212211122211212112222212111111212112122221111221111111111111111111", "positions_angstrom": [[0.826, 9.886, 12.317], [2.773, 7.508, 6.12], [5.548, 6.995, 6.924], [3.584, 1.217, 7.865], [2.702, 2.015, 10.294], [3.217, 6.475, 8.63], [10.476, 4.347, 10.331], [2.663, 3.446, 12.598], [3.758, 10.152, 9.968], [8.491, 0.835, 15.178], [8.046, 1.17, 10.089], [2.497, 7.604, 7.72], [3.274, 4.875, 16.138], [8.548, 8.969, 5.962], [0.393, 4.509, 6.699], [9.243, 4.878, 14.895], [6.854, 7.806, 7.436], [10.115, 5.268, 9.062], [3.836, 1.122, 9.47], [4.32, 0.595, 13.832], [9.142, 8.653, 8.532], [6.147, 5.694, 6.163], [2.276, 0.732, 5.733], [8.913, 0.657, 7.499], [1.556, 4.367, 10.52], [10.33, 0.14, 5.355], [2.42, 9.019, 17.342], [8.212, 4.478, 7.406], [2.64, 7.414, 17.534], [4.796, 1.503, 5.583], [9.969, 2.856, 9.819], [2.027, 4.667, 6.652], [3.163, 6.756, 10.222], [1.164, 7.024, 18.105], [5.265, 1.909, 9.744], [0.05, 9.358, 8.953], [5.538, 3.53, 9.675], [3.317, 8.515, 12.187], [9.527, 10.432, 14.202], [7.699, 7.135, 14.347], [6.69, 4.342, 6.863], [7.545, 0.778, 5.239], [4.416, 7.71, 5.968], [2.776, 3.269, 6.243], [0.145, 0.557, 13.148], [5.593, 3.934, 8.006], [2.401, 5.958, 5.685], [9.656, 5.201, 7.514], [9.346, 6.672, 6.903], [9.736, 1.529, 12.086], [8.824, 0.057, 5.967], [2.829, 3.481, 10.992], [9.103, 6.532, 14.905], [0.881, 8.441, 9.914], [1.202, 10.078, 6.06], [2.55, 5.073, 8.141], [4.798, 6.534, 8.284], [9.811, 4.553, 11.805], [4.2, 4.159, 10.39], [6.364, 1.635, 5.996], [6.868, 3.787, 10.536], [6.475, 1.238, 7.578], [9.694, 1.44, 10.479], [3.366, 1.736, 6.35], [7.773, 1.135, 8.562], [0.888, 9.844, 7.651], [3.391, 6.888, 11.822], [8.456, 7.984, 7.228], [6.737, 3.186, 5.751], [2.063, 6.397, 12.626], [10.426, 0.268, 9.774], [1.851, 8.677, 5.467], [4.336, 3.629, 19.352], [4.564, 2.24, 23.335], [0.915, 0.232, 18.228], [6.392, 0.876, 17.57], [4.816, 8.69, 19.533], [2.812, 1.092, 23.759], [4.944, 9.874, 17.837], [7.654, 1.788, 18.836], [2.81, 10.157, 22.232], [6.316, 10.156, 22.23], [1.145, 1.414, 14.075], [4.563, 3.493, 21.754], [0.747, 4.442, 17.913], [6.315, 8.783, 23.7], [9.814, 8.782, 23.712], [8.074, 8.745, 21.749], [6.353, 9.892, 20.198], [2.811, 6.344, 23.761], [6.488, 7.667, 18.759], [4.563, 0.768, 21.944], [9.811, 4.902, 22.236], [8.063, 6.021, 21.941], [6.314, 1.091, 23.758], [3.014, 9.84, 19.975], [7.982, 8.657, 19.668], [4.563, 7.49, 23.332], [5.709, 6.066, 14.255], [1.055, 8.744, 21.749], [8.066, 3.495, 21.752], [9.675, 9.987, 20.099], [6.236, 4.325, 19.948], [2.829, 1.178, 16.375], [1.062, 0.772, 21.943], [2.81, 4.904, 22.239], [4.562, 6.018, 21.946], [1.109, 3.586, 19.606], [2.995, 6.487, 16.262], [6.315, 3.532, 23.706], [2.564, 2.26, 19.306], [8.065, 0.771, 21.94], [10.437, 6.934, 14.1], [9.746, 4.864, 20.062], [1.062, 3.493, 21.756], [2.809, 8.784, 23.7], [6.313, 6.343, 23.759], [8.065, 2.238, 23.334], [6.313, 4.905, 22.236], [7.477, 4.022, 15.856], [4.564, 8.743, 21.749], [2.007, 4.136, 15.399], [2.788, 4.699, 20.157], [3.967, 9.239, 13.993], [9.522, 7.445, 19.358], [8.399, 4.429, 17.74], [9.946, 2.37, 19.639], [8.065, 7.49, 23.332], [9.124, 7.032, 16.493], [9.809, 3.53, 23.71], [9.499, 0.8, 18.535], [3.158, 0.614, 18.268], [1.06, 7.491, 23.333], [3.834, 4.278, 17.537], [9.81, 6.339, 23.761], [9.813, 10.152, 22.234], [9.813, 1.087, 23.761], [1.061, 6.019, 21.945], [9.926, 5.886, 18.112], [6.382, 2.518, 16.48], [3.672, 7.245, 18.766], [8.111, 3.597, 19.585], [2.813, 3.533, 23.711], [1.062, 2.238, 23.338], [0.894, 4.869, 13.627], [1.11, 10.452, 15.963], [2.148, 9.052, 14.642], [8.205, 2.25, 14.427], [6.796, 4.442, 13.833], [6.506, 5.741, 16.176], [5.237, 8.023, 14.975], [6.95, 8.044, 16.465], [4.875, 1.767, 18.658], [3.258, 2.347, 14.458], [8.014, 9.821, 18.012], [2.205, 9.496, 10.824], [7.208, 10.468, 15.693], [1.151, 8.123, 13.214], [9.509, 1.074, 16.473], [0.985, 8.777, 19.479], [4.762, 6.385, 12.487], [4.363, 4.655, 14.934], [7.956, 3.464, 12.431]]}, "structure_after_r2SCAN": {"cell_angstrom": [10.5, 10.5, 29.0], "elements": "O Si Si O O Si Si O O Si O O Si O O O O O Si O O O O O O O O O Si O O Si O O O Si Si O O O Si O O O Si O O Si O O Si Si Si O Si O O O O Si O O Si Si Si O Si Si O O O O Hf Hf O Hf Hf O O O Hf Hf O O O O O O O O O O Hf O O O Hf Hf Hf O O O O O O Hf O Hf O O O O O O O O O Hf Hf Hf O O O Hf O O O Hf O O Hf Hf Hf O O Hf O O Hf O O Hf O Hf Y Y O O O O O Y O Y O Mg O Mg O Y O O Y", "tags": "1000101111101001001100001010101011101111000010000101110001101010001001101211121122121222121222211212211122211212112222212111111212112122221111221111111111111111111", "positions_angstrom": [[0.817, 9.978, 12.248], [2.773, 7.508, 6.12], [5.548, 6.995, 6.924], [3.584, 1.217, 7.865], [2.72, 1.982, 10.306], [3.217, 6.475, 8.63], [10.486, 4.325, 10.298], [2.656, 3.489, 12.566], [3.778, 10.125, 9.916], [8.426, 0.884, 15.069], [8.047, 1.178, 10.088], [2.497, 7.604, 7.72], [3.201, 4.992, 16.04], [8.548, 8.969, 5.962], [0.393, 4.509, 6.699], [9.155, 4.939, 14.767], [6.854, 7.806, 7.436], [10.115, 5.268, 9.062], [3.854, 1.112, 9.463], [4.238, 0.653, 13.759], [9.142, 8.653, 8.532], [6.147, 5.694, 6.163], [2.276, 0.732, 5.733], [8.913, 0.657, 7.499], [1.565, 4.329, 10.452], [10.33, 0.14, 5.355], [2.343, 9.15, 17.214], [8.212, 4.478, 7.406], [2.52, 7.54, 17.385], [4.796, 1.503, 5.583], [9.972, 2.856, 9.743], [2.027, 4.667, 6.652], [3.124, 6.758, 10.199], [1.014, 7.175, 17.889], [5.278, 1.896, 9.733], [0.05, 9.358, 8.953], [5.54, 3.519, 9.657], [3.261, 8.551, 12.141], [9.51, 10.494, 14.126], [7.608, 7.18, 14.168], [6.69, 4.342, 6.863], [7.545, 0.778, 5.239], [4.416, 7.71, 5.968], [2.776, 3.269, 6.243], [0.138, 0.64, 13.09], [5.593, 3.934, 8.006], [2.401, 5.958, 5.685], [9.656, 5.201, 7.514], [9.346, 6.672, 6.903], [9.748, 1.602, 12.035], [8.824, 0.057, 5.967], [2.833, 3.467, 10.972], [9.003, 6.595, 14.755], [0.881, 8.46, 9.928], [1.202, 10.078, 6.06], [2.55, 5.073, 8.141], [4.798, 6.534, 8.284], [9.822, 4.547, 11.758], [4.198, 4.14, 10.358], [6.364, 1.635, 5.996], [6.887, 3.788, 10.471], [6.475, 1.238, 7.578], [9.688, 1.46, 10.441], [3.366, 1.736, 6.35], [7.773, 1.135, 8.562], [0.888, 9.844, 7.651], [3.334, 6.926, 11.788], [8.456, 7.984, 7.228], [6.737, 3.186, 5.751], [2.007, 6.44, 12.582], [10.407, 0.284, 9.735], [1.851, 8.677, 5.467], [4.231, 3.746, 19.252], [4.439, 2.355, 23.191], [0.813, 0.34, 18.112], [6.284, 0.961, 17.461], [4.696, 8.78, 19.404], [2.688, 1.207, 23.615], [4.829, 9.977, 17.721], [7.547, 1.9, 18.699], [2.686, 10.273, 22.088], [6.192, 10.271, 22.086], [1.111, 1.521, 14.013], [4.439, 3.608, 21.609], [0.658, 4.581, 17.777], [6.191, 8.898, 23.556], [9.689, 8.897, 23.567], [7.95, 8.86, 21.604], [6.232, 10.003, 20.047], [2.687, 6.459, 23.616], [6.369, 7.775, 18.627], [4.439, 0.884, 21.8], [9.686, 5.018, 22.092], [7.938, 6.136, 21.796], [6.19, 1.206, 23.614], [2.902, 9.956, 19.851], [7.868, 8.766, 19.533], [4.438, 7.606, 23.188], [5.663, 6.136, 14.146], [0.931, 8.86, 21.604], [7.941, 3.61, 21.607], [9.558, 10.09, 19.963], [6.133, 4.443, 19.819], [2.756, 1.286, 16.285], [0.938, 0.887, 21.799], [2.685, 5.019, 22.094], [4.437, 6.133, 21.801], [1.002, 3.711, 19.467], [2.914, 6.605, 16.131], [6.19, 3.648, 23.562], [2.463, 2.386, 19.194], [7.941, 0.887, 21.796], [10.343, 6.992, 13.962], [9.632, 4.984, 19.914], [0.938, 3.609, 21.612], [2.684, 8.899, 23.556], [6.189, 6.458, 23.615], [7.941, 2.354, 23.19], [6.189, 5.02, 22.091], [7.389, 4.086, 15.758], [4.44, 8.858, 21.604], [1.944, 4.225, 15.325], [2.669, 4.833, 20.016], [3.882, 9.305, 13.928], [9.403, 7.556, 19.212], [8.307, 4.51, 17.606], [9.838, 2.492, 19.483], [7.94, 7.606, 23.187], [9.0, 7.111, 16.334], [9.684, 3.646, 23.566], [9.396, 0.907, 18.414], [3.066, 0.736, 18.174], [0.935, 7.607, 23.188], [3.76, 4.41, 17.438], [9.686, 6.454, 23.616], [9.689, 10.268, 22.09], [9.688, 1.203, 23.617], [0.936, 6.134, 21.8], [9.809, 5.994, 17.968], [6.273, 2.567, 16.312], [3.501, 7.364, 18.66], [8.004, 3.701, 19.453], [2.688, 3.648, 23.567], [0.938, 2.353, 23.194], [0.831, 4.92, 13.578], [1.036, 10.561, 15.87], [2.059, 9.136, 14.555], [8.143, 2.285, 14.303], [6.712, 4.481, 13.738], [6.448, 5.818, 16.062], [5.163, 8.089, 14.877], [6.865, 8.144, 16.342], [4.778, 1.895, 18.525], [3.261, 2.444, 14.43], [7.907, 9.93, 17.88], [2.196, 9.568, 10.792], [7.147, 10.508, 15.551], [1.082, 8.182, 13.125], [9.415, 1.176, 16.363], [0.882, 8.878, 19.338], [4.717, 6.42, 12.394], [4.299, 4.751, 14.85], [7.934, 3.511, 12.393]]}, "run_times": ["melt and quench of 2 cells with the learned potential PET-MAD, 64 runs (163 atoms): 2,088 to 6,359 s each on 4 vCPUs (AMD EPYC, Intel Xeon).", "r²SCAN relaxation, 127 runs (163 atoms): 118 to 863 s each on 16 vCPUs (AMD EPYC, Intel Xeon).", "HSE06 single point, 4 runs (163 atoms): 732 to 803 s each on 16 vCPUs (AMD EPYC, Intel Xeon)."]}